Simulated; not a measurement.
{"formula": "Ti4VIn3", "space_group": "P4/mmm", "property": "relaxed structure and formation energy", "method": {"name": "r²SCAN", "program": "dft", "known_error": "On magnetic metals in our tests, it missed measured formation enthalpies by 0.08 eV per atom and volumes by 2% on average. Its competing phases and elements may have used any of our builds. Put on one zero, their energies agreed within 0.13 meV per atom in nine of ten, but about one magnetic run in fifty ended in another state."}, "notes": ["A learned potential took the relaxation's first steps, and DFT finished it. No distortion of lower symmetry was looked for, except any that an order of spins or orbitals brings, so the crystal may be unstable against one.", "The hull is built from a list of measured and predicted phases of these elements, in the same method. Most of those were relaxed by a learned potential and then loosely by DFT, which in a few left the potential's cell as it was.", "In our tests the cohesive energies of 22 transition metals missed by 0.4 eV per atom on average, and a compound carries its elements' errors in proportion.", "The states at the Fermi level are averaged over about 0.1 eV.", "A label such as Ti1 counts that element's sites, in the structure's order.", "The formation energy is relative to ω-Ti (lower in r²SCAN than its usual form), bcc V and tetragonal In.", "Our list of phases has no other structure of this formula, so none was compared.", "r²SCAN can give a metal moments that are too large, or that the real one lacks, and can choose the wrong order."], "caution": "Some of these results are doubtful; see the notes after them.", "structure": {"cell": {"a": 3.151, "c": 14.565}, "sites": [["Ti", "2g", 0, 0, 0.0979], ["Ti", "2g", 0, 0, 0.3648], ["V", "1c", 0.5, 0.5, 0], ["In", "1d", 0.5, 0.5, 0.5], ["In", "2h", 0.5, 0.5, 0.2317]], "relaxed_in": "r²SCAN", "before_relaxation": {"source": "a calculated one from the Alexandria database", "space_group": "P4/mmm", "cell": {"a": 3.167, "c": 14.549}, "sites": [["Ti", "2g", 0, 0, 0.0972], ["Ti", "2g", 0, 0, 0.365], ["V", "1c", 0.5, 0.5, 0], ["In", "1d", 0.5, 0.5, 0.5], ["In", "2h", 0.5, 0.5, 0.2319]]}}, "values": {"formation_energy_eV_per_atom": -0.192, "energy_above_hull_meV_per_atom": 35, "cohesive_energy_eV_per_atom": 4.02, "band_gap_eV": 0.0, "states_at_fermi_level_per_eV_per_atom": 0.65, "unenhanced_sommerfeld_coefficient_mJ_per_K2_per_mol_of_atoms": 1.53, "density_g_per_cm3": 6.74, "volume_Å3_per_atom": 18.07, "magnetic_order": "ferrimagnetic", "kind_of_order_is_decided_in_this_method": false, "net_moment_μB_per_formula_unit": 0.23, "dimensions_of_bonding": 3, "is_polar": false, "nearest_neighbours_Å": {"Ti–V": 2.64, "Ti–In": 2.95}, "neighbours": {"Ti1": "4 V at 2.64 Å, 5 Ti (1 at 2.85 and 4 at 3.15 Å) and 4 In at 2.96 Å", "Ti2": "8 In (4 at 2.95 and 4 at 2.97 Å) and 4 Ti at 3.15 Å [cuboctahedron]", "V": "8 Ti at 2.64 Å and 4 V at 3.15 Å", "In1": "8 Ti at 2.97 Å and 4 In at 3.15 Å [cuboctahedron]", "In2": "8 Ti (4 at 2.95 and 4 at 2.96 Å) and 4 In at 3.15 Å"}, "shortest_distances_of_other_pairs_Å": {"V–In": 3.38}, "lowest_mixture_of_other_formulas": [{"formula": "TiIn", "space_group": "P4/mmm", "share_of_atoms": 0.5, "formation_energy_eV_per_atom": -0.263, "structure_is_from": "the Materials Project"}, {"formula": "Ti2VIn", "space_group": "P4/mmm", "share_of_atoms": 0.5, "formation_energy_eV_per_atom": -0.191, "structure_is_from": "OQMD"}], "energy_above_that_mixture_meV_per_atom": 35}, "notes_on_the_results": {"notes": ["Another order lies about as low in the rougher runs, and the net moment is small, so the kind of order isn't decided.", "In its magnetic order, a distortion strains the crystal by up to 0.4%, which is averaged out in the structure that is given."]}, "run_times": {"relaxation_and_ground_state": ["The learned potential PET-OMat, first guess at the structure, which DFT may not use (8 atoms): 7 s on 4 vCPUs (AMD EPYC).", "r²SCAN single point, 12 runs: from 10 s (8 atoms, 324 k-points, light settings) to 45 s (8 atoms, 676 k-points, spin-polarised) on 4 vCPUs (AMD EPYC), summing to 4.5 min.", "r²SCAN single point, 9 runs (spin-polarised): from 20 s (8 atoms, 1,024 k-points) to 2.8 min (32 atoms, 256 k-points) on 16 vCPUs (AMD EPYC), summing to 7.6 min.", "r²SCAN relaxation, 2 runs (8 atoms, 288 k-points, 5 steps): 21 to 22 s each on 4 vCPUs (AMD EPYC).", "r²SCAN relaxation, 3 runs (spin-polarised): from 46 s (16 atoms, 140 k-points, 5 steps) to 3.6 min (32 atoms, 256 k-points, 4 steps) on 16 vCPUs (AMD EPYC), summing to 6.5 min.", "r²SCAN single point with band energies (32 atoms, 256 k-points, bands at 99 k-points, spin-polarised): 4.4 min on 16 vCPUs (AMD EPYC).", "Together these used 5.3 vCPU-hours."]}}